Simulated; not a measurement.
{"formula": "CrW3O12", "space_group": "P1", "property": "spin–orbit splittings at the band edges", "method": {"name": "r²SCAN with spin–orbit coupling", "program": "dft", "known_error": "In our tests on 11 semiconductors with no atom heavier than tellurium, r²SCAN's split-off energies were typically 5% under the measured ones (in Carrier and Wei, arXiv:cond-mat/0403409), while its gaps are usually too narrow, and its spin splittings have had only one test against measurement (Sakano et al., arXiv:1205.3005)."}, "notes": ["The bands, and so the gap, were made self-consistent with spin–orbit coupling, with no atom moved.", "Coordinates of k are in the reciprocal axes of the conventional cell.", "The remaining notes are on the crystal's structure and ground state.", "The gap in r²SCAN is typically 20 to 30% too narrow, by our tests."], "structure": {"cell": {"a": 5.226, "b": 5.381, "c": 7.284, "alpha": 88.44, "beta": 89.94, "gamma": 90.11}, "sites": [["Cr", "1a", 0, 0, 0], ["W", "1a", 0.0127, 0.1208, 0.4999], ["W", "1a", 0.4882, 0.5011, 0.03], ["W", "1a", 0.4954, 0.623, 0.5312], ["O", "1a", 0.0766, 0.0767, 0.2668], ["O", "1a", 0.2016, 0.3456, 0.9892], ["O", "1a", 0.2163, 0.8072, 0.5711], ["O", "1a", 0.2714, 0.8592, 0.9802], ["O", "1a", 0.2862, 0.3048, 0.5644], ["O", "1a", 0.4299, 0.5905, 0.2765], ["O", "1a", 0.5778, 0.5771, 0.7829], ["O", "1a", 0.7022, 0.2602, 0.0708], ["O", "1a", 0.7228, 0.8685, 0.4945], ["O", "1a", 0.783, 0.3665, 0.4892], ["O", "1a", 0.8049, 0.7802, 0.064], ["O", "1a", 0.9179, 0.0669, 0.7876]], "relaxed_in": "r²SCAN", "starting_structure": "a calculated one from the Alexandria database"}, "values": {"r²SCAN_gap_without_the_coupling_eV": 2.0, "r²SCAN_gap_with_the_coupling_eV": 1.97, "valence_top_at": "Γ", "conduction_bottom_at": "near k = (0.38, 0.1, 0.23)", "valence_spin_splitting_meV": 0, "valence_spin_splitting_coefficient_α_eV_Å": "under 0.05", "conduction_spin_splitting_meV": 49}, "ground_state": {"method": "r²SCAN", "program": "dft", "energy_above_hull_meV_per_atom": 60, "magnetic_order": "none"}, "notes_on_the_results": {"notes": ["Without the coupling, neither edge is a threefold level that lies clear of the other bands, so no split-off energy is given.", "Spins at the valence edge: the band's two branches lie within 1 meV of each other. Near Γ they have no splitting that is linear in k, or one with a coefficient under 0.05 eV Å. The fit gives about 0.021, which is too small to be resolved here.", "Spins at the conduction edge: the band's two branches lie 49 meV apart, with their spins roughly along [1 3 −2]. The edge is a valley away from the k-points at which time reversal makes them meet, so it has no linear coefficient. Of such points the band comes nearest to the edge at the zone-boundary point k = (0.5, 0, 0.5), 32 meV higher, near which its branches part by 2αk, with α of 0.16 eV Å roughly along [3 −2 0] and next to nothing across it."]}, "run_times": {"this_property": ["r²SCAN+SOC single point with band energies (16 atoms, 48 k-points, with a search for the band edges over many further k-points): 56 s on 16 vCPUs (AMD EPYC)."]}}